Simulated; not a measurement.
{"formula": "FrLiCu2Cl4", "space_group": "I222", "property": "electric field gradients and quadrupole couplings", "method": {"name": "r²SCAN+rVV10", "program": "dft", "known_error": "In our tests on 74 crystals, 83 quadrupole couplings of various elements lay typically 10% from the measured ones, and within 25% four times in five, though small ones can be far off."}, "notes": ["The gradients are for atoms at rest. Vzz is the tensor's principal value of largest size. A coupling is the size of eQVzz/h, for the isotope's tabulated quadrupole moment Q (Stone, IAEA, INDC(NDS)-0833, 2021).", "We haven't compared a gradient at Fr with measurement, so the known error doesn't cover it.", "The values leave out spin–orbit coupling.", "The remaining notes are on the crystal's structure and ground state.", "Nearly all the compounds of Fr from which the hull is built are copies of like elements' compounds, so a missing competing phase is likelier than usual.", "r²SCAN binds monovalent Cu in halides too weakly against divalent Cu and the metal, by 0.3 to 0.5 eV for each Cu atom in our tests against measurement. So it makes the real CuCl, CuBr and CuI unstable, and halides with less Cu too stable.", "r²SCAN+rVV10 puts Cu's and Ag's filled d levels too high, so such a compound's gap is typically 1 to 2 eV too narrow, and can close."], "values": {"sites": {"Fr": {"Vzz_1e21_V_per_m2": 16.1, "asymmetry": 0.29}, "Li": {"Vzz_1e21_V_per_m2": 0.025, "asymmetry": 0.8, "isotope": "7Li", "quadrupole_coupling_size_MHz": 0.024, "highest_NQR_line_MHz": 0.013}, "Cu": {"Vzz_1e21_V_per_m2": -8.3, "asymmetry": 0.07, "Vzz_axis": "towards a neighbouring Cl", "isotope": "63Cu", "quadrupole_coupling_size_MHz": 44.2, "highest_NQR_line_MHz": 22.1}, "Cl": {"Vzz_1e21_V_per_m2": 9.59, "asymmetry": 0.25, "isotope": "35Cl", "quadrupole_coupling_size_MHz": 18.9, "highest_NQR_line_MHz": 9.57}}}, "structure": {"cell": {"a": 6.215, "b": 8.032, "c": 8.872}, "sites": [["Fr", "2a", 0, 0, 0], ["Li", "2c", 0, 0, 0.5], ["Cu", "4j", 0, 0.5, 0.1447], ["Cl", "8k", 0.2269, 0.1581, 0.3396]], "relaxed_in": "r²SCAN+rVV10", "starting_structure": "a guess, made by putting other elements into another crystal's structure, with its cell estimated from like compounds, by learned potentials and a fit to DFT's volumes"}, "ground_state": {"method": "r²SCAN+rVV10", "program": "dft", "energy_above_hull_meV_per_atom": 56, "magnetic_order": "none"}, "notes_on_the_results": {"notes": ["Among the atoms of Cu, Vzz lies along 2 different directions.", "By Löwdin's projections, Cu's d orbitals hold 9.80 electrons, and dxy + dx²−y² − (dxz + dyz)/2 − dz² is +0.17, with z along the axis of Vzz. These counts move charge from anions to cations, so they compare only between sites with like neighbours, and to about 0.03 electron. A positive imbalance makes Vzz more positive, but uneven p orbitals, which aren't counted, often outweigh it."]}, "run_times": {"this_property": ["r²SCAN+rVV10 single point with electric field gradients (8 atoms, 192 k-points): 42 s on 4 vCPUs (Intel Xeon).", "r²SCAN+rVV10 single point (8 atoms, 192 k-points): 49 s on 4 vCPUs (Intel Xeon).", "Together these used 6.1 vCPU-minutes."]}}